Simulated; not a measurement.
{"formula": "Co5Pt", "space_group": "Cmmm", "property": "relaxed structure and formation energy", "method": {"name": "r²SCAN", "program": "dft", "known_error": "On magnetic metals in our tests, it missed measured formation enthalpies by 0.08 eV per atom and volumes by 2% on average. Its competing phases and elements may have used one too. Put on one zero, their energies agreed within 0.13 meV per atom in nine of ten, but about one magnetic run in fifty ended in another state."}, "notes": ["A learned potential took the relaxation's first steps, and DFT finished it. No distortion of lower symmetry was looked for, except any that an order of spins or orbitals brings, so the crystal may be unstable against one.", "The values with spin–orbit coupling rest on a further run, with no atom moved and the spins started along c. All the others leave it out.", "The hull is built from a list of measured and predicted phases of these elements, in the same method. Most of those were relaxed by a learned potential and then loosely by DFT, which in a few left the potential's cell as it was.", "In our tests the cohesive energies of 22 transition metals missed by 0.4 eV per atom on average, and a compound carries its elements' errors in proportion.", "The states at the Fermi level are averaged over about 0.1 eV.", "A label such as Co1 counts that element's sites, in the structure's order.", "The formation energy is relative to ferromagnetic fcc Co (lower in r²SCAN than its usual form) and fcc Pt.", "r²SCAN puts the magnetic metals Cr, Fe and Co too low in energy beside many of their compounds, so one that has been made can seem unstable, most of all where that element is among its competing phases. In our tests, the formation energies of CoSb, Co₂P, Zr₂Co, HfCo₂, FeGe, FeSi and Cr₃Si lay about 0.1 to 0.2 eV per atom above measured ones, but those of Pt's alloys with Cr or Fe (CrPt₃, FePt, FePt₃ and Fe₃Pt) lay about as far below.", "r²SCAN can give a metal moments that are too large, or that the real one lacks, and can choose the wrong order."], "values": {"formation_energy_eV_per_atom": -0.041, "energy_above_hull_meV_per_atom": 37, "cohesive_energy_eV_per_atom": 4.93, "band_gap_eV": 0.0, "states_at_fermi_level_per_eV_per_atom": 0.68, "unenhanced_sommerfeld_coefficient_mJ_per_K2_per_mol_of_atoms": 1.6, "density_g_per_cm3": 11.54, "volume_Å3_per_atom": 11.74, "magnetic_order": "ferromagnetic", "kind_of_order_is_decided_in_this_method": true, "net_moment_μB_per_formula_unit": 9.92, "formation_energy_with_spin_orbit_eV_per_atom": -0.04, "band_gap_with_spin_orbit_eV": 0.0, "states_at_fermi_level_with_spin_orbit_per_eV_per_atom": 0.68, "dimensions_of_bonding": 3, "is_polar": false, "nearest_neighbours_Å": {"Co–Co": 2.46, "Co–Pt": 2.55}, "neighbours": {"Co1": "4 Pt at 2.55 Å and 8 Co (4 at 2.59 and 4 at 2.60 Å) [cuboctahedron]", "Co2": "10 Co at 2.46 to 2.60 Å and 2 Pt at 2.60 Å [cuboctahedron]", "Co3": "10 Co (4 at 2.47, 4 at 2.55 and 2 at 2.59 Å) and 2 Pt at 2.59 Å [cuboctahedron]", "Pt": "12 Co (4 at 2.55, 4 at 2.59 and 4 at 2.60 Å) [cuboctahedron]"}, "shortest_distances_of_other_pairs_Å": {"Pt–Pt": 3.61}, "lowest_mixture_of_other_formulas": [{"formula": "Co3Pt", "space_group": "P6_3/mmc", "share_of_atoms": 0.667, "formation_energy_eV_per_atom": -0.117, "structure_is_from": "the Materials Project"}, {"formula": "Co", "share_of_atoms": 0.333}], "energy_above_that_mixture_meV_per_atom": 37}, "structure": {"cell": {"a": 3.607, "b": 10.829, "c": 3.608}, "sites": [["Co", "2a", 0, 0, 0], ["Co", "4i", 0, 0.3275, 0], ["Co", "4j", 0, 0.172, 0.5], ["Pt", "2c", 0.5, 0, 0.5]], "relaxed_in": "r²SCAN", "before_relaxation": {"source": "a calculated one from the Alexandria database", "space_group": "Cmmm", "cell": {"a": 3.628, "b": 10.736, "c": 3.633}, "sites": [["Co", "2a", 0, 0, 0], ["Co", "4i", 0, 0.3275, 0], ["Co", "4j", 0, 0.1726, 0.5], ["Pt", "2c", 0.5, 0, 0.5]]}}, "notes_on_the_results": {"notes": ["Another structure of this formula, one from Alexandria in space group P-62m, lies 10 meV per atom above the crystal."]}, "run_times": {"relaxation_and_ground_state": ["The learned potential PET-OMat, first guess at the structure, which DFT may not use (6 atoms): 11 s on 4 vCPUs (AMD EPYC).", "r²SCAN single point, 11 runs (6 atoms): from 11 s (160 k-points, spin-polarised) to 44 s (1,344 k-points, spin-polarised) on 4 vCPUs (AMD EPYC), summing to 4.2 min.", "r²SCAN single point, 21 runs (12 atoms, spin-polarised): from 9 s (324 k-points, light settings) to 1.8 min (378 k-points, light settings) on 16 vCPUs, summing to 9.1 min.", "r²SCAN relaxation, 5 runs (spin-polarised): from 16 s (6 atoms, 540 k-points, 7 steps) to 42 s (12 atoms, 300 k-points, 8 steps) on 16 vCPUs (AMD EPYC), summing to 2.3 min.", "r²SCAN single point, 2 runs (6 atoms, spin-polarised): 59 s (648 k-points, light settings) and 3.1 min (1,344 k-points) on 4 vCPUs (AMD EPYC).", "r²SCAN relaxation (6 atoms, 540 k-points, spin-polarised, 7 steps): 1.7 min on 16 vCPUs (AMD EPYC).", "r²SCAN single point with band energies (6 atoms, 1,344 k-points, bands at 485 k-points, spin-polarised): 20 s on 16 vCPUs (AMD EPYC).", "r²SCAN single point with density of states (6 atoms, 288 k-points, 2,304-point k-mesh for the density of states, spin-polarised): 12 s on 16 vCPUs (AMD EPYC).", "r²SCAN+SOC single point with density of states (6 atoms, 288 k-points, 2,304-point k-mesh for the density of states): 80 s on 16 vCPUs (AMD EPYC).", "Together these used 4.6 vCPU-hours."]}}